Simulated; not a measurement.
{"step": "Cu(hfac)(cod)* → Cu(hfac)* + cod*", "covered_by": "CH3CH(CH2)CH3*, 3 in the cell, or 1.6 a nm²", "abbreviations": {"CH3CH(CH2)CH3": "isobutyl, C4H9", "cod": "1,5-cyclooctadiene, C8H12", "hfac": "hexafluoroacetylacetonate, C5HO2F6"}, "face": "θ-CuAl₂(001)", "about": "Part of a network of reactions for the thermal atomic layer deposition of CuAl2 on itself. The slab was cut from the crystal at rev-vdW-DF2's lattice (a = 6.044, c = 4.870 Å), and is 7.1 Å thick, with its lowest 55% of atoms held and Al outermost. In rev-vdW-DF2 it had the lowest surface energy of 29 endings of 9 low-index faces that aren't polar, each in its smallest cell, at chemical potentials midway between those of the film's equilibria with its two neighbouring solids. In rev-vdW-DF2's tests of this slab with Cl, CO and an adatom, a finer k-mesh than the energies' moved an energy of adsorption by up to 0.07 eV (5.8%), a wider cell (where the site was the same) by 0.02 eV (1.8%), and more held layers by 0.10 eV (8.0%), where the percentages are of those energies' mean size. The film is taken to be this form of the crystal, though it may grow in another, or be amorphous.", "method": "Plane-wave PAW DFT in our DFT code. rev-vdW-DF2 made the structures and vibrations, from starts that learned potentials proposed, and r²SCAN+rVV10, optB88-vdW and RPBE are single points on those structures. optB88-vdW is close kin to rev-vdW-DF2, so their agreement shows little. RPBE has no dispersion, so it binds large fragments too weakly, to the slab and to each other. A star marks what is adsorbed. Energies are electronic, with no zero-point energy unless they say so. PET-MAD ran with D3 dispersion. The slab is Al80Cu30, with its lowest 60 atoms held, in a cell of 1.83 nm² by 27.5 Å, with a dipole correction. Its k-mesh is 2×2 shifted for structures and 3×3 for energies, which are extrapolated from a Gaussian smearing of 0.2 eV. Each energy had a search for lower electronic states. rev-vdW-DF2's also tested for a magnet, and the other methods have spin only where it found one. In a bond or a structure the slab's atoms are marked (s) and the layer's (l), and z is from the slab's highest atom under the layer alone. Atoms count as bonded within 1.22 times the sum of their covalent radii plus 0.1 Å, and hollows of different stacking aren't told apart. Wavenumbers are with the slab held still, so by the reduced mass the stretch of a bond to one of its atoms is too low, by up to about half where that atom is much the lighter. The layer is held still too, so the stretch of a heavy atom's bond to one of its light atoms can be several times too low. The layer's copies are spectators, and whatever the equation names is added to them. Every structure has that same count, which stay whole on the slab but are arranged anew, and its energy is taken against the layer alone, as its own search arranged it, which needn't be the lowest way. What is added can squeeze the spectators into the rest of a small cell, which can cost more than on a wide face at this coverage. Only a metal atom that is added, bare or in a complex, may bond to spectators, and not if one of its ligands is their like. Any other bond to one counts as another species, and so as another step. Whether such a layer would form, or last at a process's temperature, isn't tested here. Each reactant and product is at its lowest found, in a cell of its own with the whole layer. But Cu(hfac)(cod)* was sought by landing the free molecule, so a lower form may lie behind a barrier. A path may pass through such a form, and the values still count from the given one.", "the_layer_alone_in_rev-vdW-DF2": {"copies_by_their_bonds": {"C to 1 Al": 3}}, "search": "The learned potential PET-MAD began 32 scans, tried tops in 80 further arrangements of the spectators, and refined the lowest. DFT tried 3 of its lowest paths, and a lower one may exist. Moves between sites, of the spectators too, are taken to be faster than the step.", "known_errors": ["Against 15 barriers of small molecules on Ru, Rh, Ir and NiAl, derived from measurements (three are those of functionals that match molecular beams, one of them RPBE), the mean absolute error was 0.41 eV (46% of the mean size) in rev-vdW-DF2, 0.50 (55%) in r²SCAN+rVV10, 0.35 (39%) in optB88-vdW and 0.16 (18%) in RPBE. On average rev-vdW-DF2 put the 7 from the gas 0.56 eV (77%) too low, the 5 splittings on the surface 0.29 eV (31%) too low and the 3 recombinations 0.28 eV (22%) too high. In rev-vdW-DF2, 29 differences between them of over 0.2 eV (0.87 on average) were 58% off, and 86% had the right sign. So rev-vdW-DF2 missed our pass mark (0.2 eV and 25%, with differences under 50% off and 85% right in sign). RPBE met it. Trends between faces are barely tested. No measured case had a halogen, a precursor or a large ligand, or was on Mo or a silicide.", "In all 26 whole reactions that were checked against tabulated enthalpies (of metal halides, carbonyls and RuO₄), all four methods put the way from the gaseous precursor to the film too far uphill, by a mean 1.6 to 1.9 eV a molecule (47% to 57% of the mean size). Their spread doesn't show this error, and how it's shared among the steps is unknown.", "That check is of clean faces. Among spectators only two values were checked, water's binding among O on Ru and CO's barrier to burning among O on Rh (with 0.44 of a layer, against the measured 0.5), and the mean absolute error was 0.18 eV (20% of the mean size) in rev-vdW-DF2, 0.33 (37%) in r²SCAN+rVV10, 0.18 (21%) in optB88-vdW and 0.27 (30%) in RPBE. These are too few for a pass.", "A lower arrangement may exist. A fragment that is no step's reactant has seldom had such a start.", "Of 161 random states and tops on covered faces, a search twice as long from another seed found one lower by over 0.1 eV for 29 (18%), by 1.12 eV at most, and only a higher one for 25. It found one for 1 of the 2 that had none.", "In 14 random cases with no spin in the narrower cells, VASP's r²SCAN+rVV10 gave the saddles' heights over their two ends within 0.008 eV of this program's on average (1.0% of their mean size), and 0.04 eV at worst."], "outcome": "The top is a saddle that was converged on DFT's forces, with a negative curvature along its mode. DFT relaxations from its two sides gave the structures before and after it. Those could stop at 0.05 eV/Å, so either may be a shelf and no true minimum.", "top_above_the_reactants_eV": {"covered": {"rev-vdW-DF2": 1.12, "r²SCAN+rVV10": 1.43, "optB88-vdW": 1.07, "RPBE": 0.69, "range": "0.74 eV, 69% of their mean size (0.36 eV without RPBE)"}}, "top_above_the_free_molecule_eV": {"covered": {"rev-vdW-DF2": -2.31, "r²SCAN+rVV10": -2.39, "optB88-vdW": -2.82, "RPBE": 0.4, "range": "3.22 eV, 163% of their mean size (0.51 eV without RPBE)", "signs": "differ, but only by RPBE's"}, "clean": {"r²SCAN+rVV10": -2.39, "optB88-vdW": -2.69, "RPBE": -0.22}}, "rise_of_the_top_from_the_clean_face_eV": {"r²SCAN+rVV10": 0.0, "optB88-vdW": -0.13, "RPBE": 0.61, "signs": "differ, but only by RPBE's"}, "entrance": "PET-MAD pressed the molecule through the layer onto the slab and lifted it off in several ways, and DFT relaxed only the highest point of the lowest one or two, with the height of its centre held and springs that keep its bonds from stretching far, which can raise it. A point whose layer then moved by over 0.8 Å is passed over, so the easiest way in may be lower. It lay 4.7 Å from the slab, and at -0.37 eV against the free molecule in rev-vdW-DF2. So no clear barrier over the gas was seen, but the potential may hide one further in. The layer moved by up to 0.7 Å in that relaxation, so a point further in may lie higher.", "rates": {"about": "By transition-state theory, at kT/h over the highest in free energy of the top and the two sides, with no tunnelling, diffusion or count of equivalent paths. Where two fragments meet, a constant is per site, and is to be multiplied by both coverages. The adsorbate's atoms vibrate harmonically on a rigid slab, with imaginary modes and those under 50 cm⁻¹ raised to that, which understates the entropy of what is loosely bound. They leave out the layer's own vibrations and the entropy of its arrangements. The products apart have no energy here, so no rise to them is counted.", "°C": [200, 300, 400], "forward": {"rev-vdW-DF2_zero_point_change_to_the_top_eV": -0.03, "rev-vdW-DF2_prefactor_over_the_top_at_300_°C_per_s": "2.2e+13", "log10_rate_constant_per_s": {"rev-vdW-DF2": [1.7, 3.7, 5.2], "r²SCAN+rVV10": [-1.6, 1.0, 2.9], "optB88-vdW": [2.2, 4.2, 5.6], "RPBE": [6.3, 7.6, 8.4], "range": [7.9, 6.6, 5.5], "range_without_RPBE": [3.8, 3.2, 2.7]}}, "from_the_gas": {"about": "Of an ideal gas that is trapped at every collision, and then either leaves or takes this step, on 15 sites a nm². It assumes a free way to where the path begins, which may be a ready hole in the layer, so the real chance may be orders of magnitude lower.", "collisions_per_site_and_s_at_10_Pa": [4100.0, 3800.0, 3500.0], "log10_chance_per_collision_if_the_way_in_is_free": {"rev-vdW-DF2": [0.0, 0.0, 0.0], "r²SCAN+rVV10": [0.0, 0.0, 0.0], "optB88-vdW": [0.0, 0.0, 0.0], "RPBE": [-10.3, -9.5, -9.0], "range": [10.3, 9.5, 9.0], "range_without_RPBE": [0.0, 0.0, 0.0]}}}, "in_rev-vdW-DF2": {"apart": {"Cu(hfac)(cod)*": "Cu to 2 Al; O to 1 Al (×2); C to 1 Al"}, "along_the_path": {"before": {"eV_against_the_top_on_the_structures_mesh": -1.02, "parting_Cu1–C2_Å": 2.12, "bonded": "Cu to 3 Al; O to 1 Al (×2); C to 1 Al"}, "top": {"eV_against_the_top_on_the_structures_mesh": 0.0, "parting_Cu1–C2_Å": 3.53, "bonded": "Cu to 4 Al and 2 Cu; O to 1 Al (×2); C to 1 Al"}, "after": {"eV_against_the_top_on_the_structures_mesh": -0.97, "parting_Cu1–C2_Å": 4.14, "bonded": "Cu to 6 Al and 1 Cu; O to 1 Al (×2); C to 1 Al"}}, "at_the_top": {"bonds_to_the_slab_Å": {"Cu1–Al(s)": [2.27, 2.35, 2.37, 2.92], "Cu1–Cu(s)": [2.73, 2.77], "O22–Al(s)": [1.87], "C23–Al(s)": [2.16], "O27–Al(s)": [1.82]}, "own_bonds_Å": {"C2–C4": 1.34, "C4–C6": 1.51, "C6–C9": 1.53, "C9–C12": 1.49, "C12–C14": 1.34, "C14–C16": 1.51, "C2–C19": 1.5, "C16–C19": 1.54, "Cu1–O22": 2.05, "O22–C23": 1.43, "C23–C24": 1.48, "C24–C26": 1.37, "C26–O27": 1.33, "C26–C28": 1.53, "C28–F29": 1.36, "C28–F30": 1.36, "C28–F31": 1.36, "C23–C32": 1.53, "C32–F33": 1.36, "C32–F34": 1.36, "C32–F35": 1.37}, "bader_charge_e": -3.12, "bader_charges_e": {"Cu1": -0.69, "C2": -0.04, "C4": -0.05, "C6": 0.05, "C9": 0.04, "C12": -0.04, "C14": -0.03, "C16": 0.06, "C19": 0.05, "O22": -1.24, "C23": 0.03, "C24": -0.07, "C26": 0.59, "O27": -1.32, "C28": 1.71, "F29": -0.65, "F30": -0.62, "F31": -0.64, "C32": 1.68, "F33": -0.62, "F34": -0.64, "F35": -0.66}, "work_function_eV": {"the_layer_alone": 4.09, "with_it": 4.39}, "wavenumbers_cm-1": "28 35 37 40 48 52 53 56 59 69 72 76 92 108 113 140 148 156 201 221 226 232 242 275 278 303 304 333 335 347 359 380 449 454 465 489 510 513 546 583 610 618 627 655 682 701 705 726 771 774 813 829 835 843 882 917 932 963 976 987 992 1004 1006 1042 1047 1060 1062 1082 1087 1133 1148 1155 1167 1206 1217 1234 1254 1260 1301 1307 1337 1347 1366 1372 1387 1395 1407 1429 1464 1566 1655 1670 2770 2892 2903 2919 2935 2958 2963 2976 2995 2998 3040 3060 3073", "to_the_nearest_spectators_Å": ["H13–H(l) 2.25", "O22–H(l) 2.44", "C6–H(l) 2.74"], "structure_Å": "Cu1 0.00 0.00 0.25; C2 1.59 0.65 3.33; H3 0.86 1.24 2.77; C4 2.84 0.65 2.84; H5 2.99 1.28 1.95; C6 4.08 -0.08 3.29; H7 4.93 0.32 2.71; H8 4.33 0.12 4.34; C9 4.05 -1.59 3.05; H10 5.09 -1.98 3.11; H11 3.76 -1.78 1.99; C12 3.19 -2.45 3.92; H13 3.26 -3.51 3.67; C14 2.36 -2.13 4.93; H15 1.84 -2.97 5.39; C16 1.97 -0.78 5.47; H17 1.46 -0.93 6.43; H18 2.85 -0.15 5.69; C19 1.01 0.00 4.55; H20 0.18 -0.67 4.23; H21 0.52 0.80 5.14; O22 -1.79 0.00 1.24; C23 -2.63 -1.12 1.57; C24 -1.98 -2.35 2.09; H25 -2.68 -3.01 2.59; C26 -0.69 -2.80 2.11; O27 0.43 -2.22 1.65; C28 -0.43 -4.06 2.93; F29 0.72 -4.68 2.58; F30 -0.33 -3.78 4.26; F31 -1.43 -4.98 2.82; C32 -3.62 -0.64 2.62; F33 -3.02 -0.28 3.79; F34 -4.54 -1.60 2.93; F35 -4.33 0.46 2.22; Al(s) 0.03 0.05 -2.67; Cu(s) -1.35 -1.70 -1.48; Cu(s) -0.15 2.23 -1.33; Al(s) 0.93 -2.16 -0.10; Al(s) -2.13 0.71 -0.45; Al(s) 1.97 0.76 -0.57; Al(s) -3.60 -1.79 -0.23; H(l) 3.28 -5.33 2.35; H(l) -1.53 2.23 2.17; H(l) 5.06 2.43 3.81"}}, "notes": ["Past the top further bonds part, to give Cu* + cod* + hfac*, so the path doesn't end at the equation's products."], "doubts": ["Some of these results are doubtful; see the notes after them."], "notes_on_the_results": {"doubts": ["Cu(hfac)(cod)*, with the layer, moves an atom of the slab by about 0.97 Å, so it doesn't simply lie on the face as that was cut.", "In rev-vdW-DF2 2 of 5 starts of Cu(hfac)(cod)* didn't stay as they were. The lowest of those became Cu(cod)* + hfac*, 0.11 eV below the given state, which may be short-lived.", "On PET-MAD 16 of 112 starts of Cu(hfac)(cod)* broke up, so it may split where it reaches the slab, as most of those starts put it in a ready hole in the layer. Its state is only the lowest that stayed whole.", "On a rigid slab the saddle has no imaginary mode, so its lowest one is left out of the rates.", "The top, with the layer, moves an atom of the slab by about 0.78 Å, so it doesn't simply lie on the face as that was cut."]}, "run_times": ["a search for a fragment's layers with the learned potential PET-MAD (266 atoms): 10,090 s on 16 vCPUs (AMD EPYC).", "anneals by molecular dynamics, and relaxations with a learned potential, and not DFT (149 atoms): 92 s on one shared H100.", "relaxations with a learned potential, and not DFT (149 atoms): 2 s on one shared H100.", "rev-vdW-DF2 relaxation of a slab in our DFT code, 5 runs (149 atoms): 176 to 1,263 s each on 16 vCPUs (AMD EPYC, Intel Xeon).", "rev-vdW-DF2 single point on a slab in our DFT code, with a search for lower electronic states, 5 runs (149 to 184 atoms): 101 to 1,295 s each on 16 vCPUs (AMD EPYC, Intel Xeon).", "a search for a fragment's poses with the learned potential PET-MAD (145 atoms): 3,083 s on 16 vCPUs (AMD EPYC).", "a search for a step's saddles with the learned potential PET-MAD, 2 runs (145 to 184 atoms): 2,809 to 6,925 s each on 16 vCPUs (AMD EPYC, Intel Xeon).", "a search for a fragment's poses among spectators with the learned potential PET-MAD (184 atoms): 4,749 s on 16 vCPUs (AMD EPYC).", "rev-vdW-DF2 search for a saddle and its ends in our DFT code, with the learned potential PET-MAD choosing the steps, 2 runs (184 atoms): 5,990 to 6,912 s each on 16 vCPUs (Intel Xeon).", "r²SCAN+rVV10 single point on a slab in our DFT code, with a search for lower electronic states, 3 runs (149 to 184 atoms): 313 to 573 s each on 16 vCPUs (AMD EPYC, Intel Xeon).", "optB88-vdW single point on a slab in our DFT code, with a search for lower electronic states, 3 runs (149 to 184 atoms): 80 to 344 s each on 16 vCPUs (AMD EPYC, Intel Xeon).", "RPBE single point on a slab in our DFT code, with a search for lower electronic states, 3 runs (149 to 184 atoms): 72 to 121 s each on 16 vCPUs (AMD EPYC, Intel Xeon).", "rev-vdW-DF2 relaxation of a held top in our DFT code, with the learned potential PET-MAD choosing the steps (184 atoms): 269 s on 16 vCPUs (Intel Xeon).", "rev-vdW-DF2 force constants of an adsorbate by finite differences in our DFT code, 6 runs (184 atoms): 896 to 2,401 s each on 16 vCPUs (AMD EPYC, Intel Xeon)."]}